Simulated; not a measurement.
{"formula": "BaPd2Ga2", "space_group": "C2/c", "property": "Bader charges", "method": {"name": "r²SCAN, with Bader's analysis of the density", "program": "our DFT code", "known_error": "In our tests on over 100 crystals, our DFT code's and VASP's mean charges of an element differed by 0.01 e in the median, and by about 0.3 e at most, in perchlorates, where our DFT code's match a calculation with all the electrons."}, "notes": ["A Bader charge is not an oxidation state: in a salt it's usually smaller, and in an alloy it also counts how the atoms share the space.", "Our own script averages the atoms' charges, and gives any maximum of the density on a bond between two like atoms of a non-metal or metalloid to those atoms.", "Electrons between the atoms, as in an electride, count as an atom's unless the density has a maximum there."], "structure": {"cell": {"a": 6.079, "b": 13.395, "c": 5.951, "beta": 112.97}, "sites": [["Ba", "4e", 0, 0.1134, 0.25], ["Pd", "4e", 0, 0.5222, 0.25], ["Pd", "4e", 0, 0.7538, 0.25], ["Ga", "8f", 0.1409, 0.3635, 0.1149]], "relaxed_in": "r²SCAN", "starting_structure": "a calculated one from the Open Quantum Materials Database"}, "values": {"mean_charges_e": {"Ba": 1.31, "Pd": -0.79, "Ga": 0.13}, "mean_basin_volumes_Å3": {"Ba": 27.0, "Pd": 23.2, "Ga": 19.1}}, "ground_state": {"method": "r²SCAN", "program": "our DFT code", "energy_above_hull_meV_per_atom": 15, "magnetic_order": "none"}, "notes_on_the_results": {"notes": ["The remaining notes are on the crystal's structure and ground state.", "The crystal lies 15 meV per atom above another structure of this formula, one built by analogy with a form of BaPt₂Ga₂, in space group P2_1/c."]}, "run_times": {"this_property": ["Our DFT code, r²SCAN single point with Bader charges (10 atoms, 432 k-points): 21 s on 16 vCPUs (AMD EPYC)."]}}